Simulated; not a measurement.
{"formula": "Na4U3S8", "space_group": "R-3m", "property": "refractive index and optical absorption", "method": {"name": "r²SCAN+rVV10 by independent particles, moved to HSE06's gap, without excitons, local fields, phonons or spin–orbit coupling", "program": "dft", "known_error": "We have no test on magnets, and in our tests on 54 other crystals with direct gaps over 1.2 eV, it missed the refractive index measured below the gap by 3% on average."}, "notes": ["Spin–orbit coupling, which is left out, splits a partly filled f shell, and may change the gap and this spectrum markedly.", "The onsets share the error of HSE06's gap. We have no test on such magnets, and in our tests on four magnetic dioxides of actinides HSE06 missed the measured gap by 0.3 eV on average.", "Coordinates of k are in the reciprocal axes of the conventional cell.", "The remaining notes are on the crystal's structure and ground state.", "A partly filled 5f shell has several states in r²SCAN, and a calculation can end in one that is up to 0.1 eV per atom above the lowest, with another gap and another ranking of the magnetic orders.", "The ground state's moments on uranium are the spins alone, without the orbital moments that spin–orbit coupling brings. The real moments on uranium, and their order, may be quite different, or they may vanish.", "r²SCAN puts the filled 5f levels of uranium too high and the empty ones too low, so the real gap may be much wider than r²SCAN's.", "r²SCAN+rVV10 can choose the wrong magnetic order, or give one to a crystal that really has none."], "caution": "Some of these results are doubtful; see the notes after them.", "structure": {"cell": {"a": 8.045, "c": 21.006}, "sites": [["Na", "3a", 0, 0, 0], ["Na", "3b", 0, 0, 0.5], ["Na", "6c", 0, 0, 0.3602], ["U", "9d", 0.5, 0, 0.5], ["S", "6c", 0, 0, 0.2339], ["S", "18h", 0.1572, 0.8428, 0.096]], "relaxed_in": "r²SCAN+rVV10", "starting_structure": "a calculated one from the Alexandria database"}, "values": {"refractive_index_at_long_wavelengths": 2.31, "electronic_permittivity": 5.34, "refractive_index_at_589_nm": 2.76, "refractive_index_at_589_nm_by_polarisation": {"across c": 3.06, "along c": 2.04}, "birefringence_at_long_wavelengths": 0.479, "birefringence_at_589_nm": 1.02, "abbe_number": null, "onset_of_direct_absorption_at_1_per_μm_eV": 2.4, "onset_above_band_gap_eV": 0.09, "onset_of_direct_absorption_at_10_per_μm_eV": 2.47, "direct_absorption_at_589_nm_per_μm": 0, "efficiency_of_an_ideal_solar_cell_0.5_μm_thick_by_direct_absorption_percent": 14.3}, "ground_state": {"method": "r²SCAN+rVV10", "program": "dft", "energy_above_hull_meV_per_atom": 75, "magnetic_order": "ferromagnetic", "kind_of_order_is_decided_in_this_method": false}, "notes_on_the_results": {"notes": ["Every transition is moved up by 1.89 eV, which makes the least direct gap 2.32 eV, as in HSE06. That is also its band gap, to within 0.02 eV.", "The transition across r²SCAN+rVV10's least direct gap, at a point near k = (0.33, 0.33, 0), is forbidden or nearly so: its Kane energy 2|p|²/m is under 0.01 eV. No transition at that point up to 3.0 eV higher has a mean Kane energy of 1 eV.", "Some polarisation reaches 1 per μm at 2.39 eV, and at 3.06 eV all of them do, a spread of 0.67 eV. By axis, it is first reached at 2.39 eV across c and 3.06 eV along c.", "Up to 9 eV, the mean ε₂, smoothed by 0.1 eV, has peaks of 12 at 2.6 eV, 0.62 at 3.8 eV and 5.5 at 5.7 eV.", "The mean index rises by 1.8645 from 656 to 486 nm, for an Abbe number of 0.9, which doesn't count, since the crystal absorbs at or near those wavelengths.", "Sunlight (AM1.5G) offers 8.8 mA/cm² above the band gap of 2.31 eV, of which a film 500 nm thick on a mirror, with no reflection at its front, absorbs 7.7. With only the radiative loss of a perfect absorber with that gap, a film's efficiency would be 14.3%. That is as uncertain as the absorption near the edge.", "The shift exceeds the gap that it corrects, so the strength of the absorption near the edge is uncertain. Where that absorption is strong, the index is uncertain too, even at long wavelengths. In a magnet one shift for all transitions is crude, and those within an ion's own shell, which colour many such crystals, are missing. With uranium, spin–orbit coupling could lower the edge by anything from almost nothing to about 1.2 eV, and no value from this spectrum is corrected for that. If p, d or f levels of uranium form a band edge, spin–orbit coupling mixes them, which can brighten a weak or forbidden transition, though not one that parity forbids, and can shrink the spread between polarisations. r²SCAN+rVV10 misplaces the f levels of uranium, so the transitions from or to them are unreliable.", "The remaining notes are on the crystal's structure and ground state.", "The magnetic order is undecided, since the lowest states are too close to rank with confidence."]}, "run_times": {"this_property": ["HSE06 single point with band energies, 2 runs (15 atoms, 25 k-points, bands at 5 k-points, spin-polarised): 10 to 30 min each on 16 vCPUs (Intel Xeon).", "PBEsol+U single point, 2 runs (15 atoms, 2×2×2 k-mesh, spin-polarised): 22 to 73 s each on 4 vCPUs (Intel Xeon).", "PBEsol+U search for the lowest filling of the orbitals (15 atoms, 2×2×2 k-mesh, spin-polarised, light settings): 6.4 min on 4 vCPUs (Intel Xeon).", "r²SCAN+rVV10 single point with independent-particle optics, 2 runs (15 atoms, 100 k-points, spin-polarised): 93 s (1 k-point for the optics, 56 empty bands) and 7.1 min (107 empty bands, k·p interpolation between the k-points) on 16 vCPUs (Intel Xeon).", "Together these used 14 vCPU-hours."]}}